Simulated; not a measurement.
{"formula": "CsTmP4O12·6H2O", "space_group": "C2/c", "property": "effective masses", "method": {"name": "r²SCAN without spin–orbit coupling or phonons, as the bare bands' conductivity masses, averaged over each edge's carriers at 300 K", "program": "Our DFT code and BoltzTraP2 26.3.1"}, "notes": ["A carrier's mass is the harmonic mean over directions.", "The distance to the next band is the least at one k-point, among the states within 0.1 eV of the edge.", "Real 4f levels, which are left out, can lie within the gap, and then take the place of a band edge.", "Coordinates of k are in the reciprocal axes of the conventional cell.", "The remaining notes are on the crystal's structure and ground state.", "Tm is calculated as trivalent, with its 4f electrons held in the core, so their moment and levels are left out. Its PAW file is pslibrary's, regenerated with an added f projector that was set by agreement with VASP.", "The gap in r²SCAN is usually too narrow, but the 4f levels that are left out, above all Pr's and Tb's, can really lie inside a wide gap, and make the real one narrower still."], "caution": "Some of these results are doubtful; see the notes after them.", "structure": {"cell": {"a": 8.628, "b": 12.183, "c": 15.051, "beta": 90.94}, "sites": [["Cs", "4e", 0, 0.0415, 0.25], ["Tm", "4e", 0, 0.3947, 0.25], ["H", "8f", 0.0501, 0.2271, 0.1059], ["H", "8f", 0.0276, 0.1962, 0.6066], ["H", "8f", 0.0959, 0.1312, 0.948], ["H", "8f", 0.1308, 0.2495, 0.3916], ["H", "8f", 0.1944, 0.186, 0.8172], ["H", "8f", 0.2188, 0.2414, 0.7222], ["P", "8f", 0.1237, 0.4119, 0.5859], ["P", "8f", 0.2066, 0.4637, 0.9255], ["O", "8f", 0.0298, 0.2739, 0.369], ["O", "8f", 0.05, 0.4012, 0.9527], ["O", "8f", 0.0567, 0.1435, 0.8874], ["O", "8f", 0.1354, 0.497, 0.1517], ["O", "8f", 0.161, 0.1122, 0.0608], ["O", "8f", 0.1755, 0.3001, 0.614], ["O", "8f", 0.1836, 0.4833, 0.3371], ["O", "8f", 0.219, 0.4407, 0.4993], ["O", "8f", 0.2277, 0.2927, 0.2275]], "relaxed_in": "r²SCAN", "starting_structure": "a measured one from the Crystallography Open Database"}, "values": {"electron_mass_mₑ": 0.54, "electron_masses_by_direction_mₑ": {"at 19° from the normal to the ab plane": 0.53, "at 19° from a": 0.54, "along b": 0.55}, "electron_density_of_states_mass_mₑ": 0.53, "effective_density_of_conduction_states_at_300_K_per_cm3": 9.7e+18, "conduction_bottom_at": "Γ", "distance_to_the_next_conduction_band_eV": 0.54, "hole_mass_mₑ": 10, "hole_masses_by_direction_mₑ": {"along c": 4.1, "along b": 32, "normal to the bc plane": 43}, "hole_density_of_states_mass_mₑ": 12, "effective_density_of_valence_states_at_300_K_per_cm3": 1.1e+21, "valence_top_at": "near k = (0.16, 1, −0.01)", "distance_to_the_next_valence_band_eV": 0.0}, "ground_state": {"method": "r²SCAN", "program": "our DFT code", "energy_above_hull_meV_per_atom": 29, "magnetic_order_without_4f_moments": "none"}, "notes_on_the_results": {"on_the_method": {"known_error": "We have no test on bands as narrow as its holes', whose masses depend strongly on the functional, and whose real carriers often hop as small polarons."}}, "run_times": {"this_property": ["Our DFT code, r²SCAN single point with band energies, 7 runs (72 atoms, 16 k-points): from 19 s (bands at 1 k-point) to 8.0 min (bands at 320 k-points) on 16 vCPUs, summing to 22 min.", "BoltzTraP2, band interpolation and Boltzmann transport (72 atoms, 18 bands, 476 irreducible k-points): 17 s on 4 vCPUs (AMD EPYC).", "Together these used 5.8 vCPU-hours."]}}